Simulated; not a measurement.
{"formula": "Cu0.254Au0.746", "space_group": "Fm-3m", "property": "random alloy", "of": {"alloy": "Cu1-xAux", "x": 0.746}, "method": {"name": "r²SCAN on a special quasirandom cell of 63 atoms, at 0 K and without the entropy of mixing", "program": "The DFT code, and icet 4.0 for the arrangement", "known_error": "In our tests on six alloys of two metals, the mixing energy missed the measured or fitted one by 17 meV per atom on average, and by 48 in Cu–Au."}, "notes": ["Neither end member was found to have moments, and the cell was calculated without spin.", "The distances are means over each shared site's 12 nearest atoms.", "The formation energy is relative to fcc Au and fcc Cu.", "Our list of phases has no other structure of this formula, so none was compared."], "structure": {"cell": {"a": 4.015}, "sites": [[{"Cu": 0.254, "Au": 0.746}, "4a", 0, 0, 0]], "relaxed_in": "r²SCAN", "starting_structure": "one between the relaxed Cu and Au, both begun in the structure of Cu, which is a measured one from the Crystallography Open Database"}, "values": {"mixing_energy_meV_per_atom": -6.2, "interaction_parameter_eV_per_shared_site": -0.033, "formation_energy_eV_per_atom": -0.006, "density_g_per_cm3": 16.74, "volume_Å3_per_atom": 16.17, "volume_above_vegards_law_percent": 2.2, "mean_nearest_neighbour_distances_Å": {"Cu–Cu": 2.81, "Cu–Au": 2.79, "Au–Au": 2.88}}, "ground_state": {"method": "r²SCAN", "program": "dft", "energy_above_hull_meV_per_atom": 30}, "notes_on_the_results": {"notes": ["Among measured and predicted phases the hull is of CuAu2 (I4/mmm) and Au in its lowest form, and lies 36 meV per atom below the end members in this structure, from which the mixing energy is taken.", "The mixing energy takes the end members on their usual meshes, and would be −4.5 meV per atom with them on the cell's own k-points. In our tests on small cells of metals, the k-points left errors of up to 4 meV per atom in the mixing energy.", "The structure is the supercell's average, in Cu's symmetry, and the atoms lie up to 0.26 Å from its sites. A learned potential took the relaxation's first steps, and DFT finished it."]}, "run_times": {"this_property": ["r²SCAN single point, 9 runs (1 atom): from 1 s (9×9×9 k-mesh, spin-polarised) to 43 s (6,300 k-points) on 4 vCPUs, summing to 67 s.", "r²SCAN single point (63 atoms, 100 k-points): 82 min on 16 vCPUs (Intel Xeon).", "r²SCAN relaxation, 6 runs (1 atom): from 4 s (20×20×20 k-mesh, 4 steps) to 11 s (23×23×23 k-mesh, 4 steps) on 4 vCPUs (Intel Xeon), summing to 36 s.", "r²SCAN relaxation (63 atoms, 48 k-points, 5 steps): 34 min on 16 vCPUs (AMD EPYC).", "r²SCAN single point with band energies, 2 runs (1 atom): 2 s (16×16×16 k-mesh, bands at 515 k-points) and 2 s (14×14×14 k-mesh, bands at 332 k-points) on 4 vCPUs (Intel Xeon).", "The learned potential PET-MAD, first guess at the structure, which DFT may not use (1 atom): 13 s on 4 vCPUs (AMD EPYC).", "The learned potential PET-MAD, relaxations of the shaken end members, with the choice of their supercell (63 atoms): 36 s on 4 vCPUs (AMD EPYC).", "icet and the learned potential PET-MAD, search for a special quasirandom structure, and its relaxation to start DFT from (63 atoms): 53 s on 4 vCPUs (AMD EPYC).", "Together these used 31 vCPU-hours.", "Its runs, timed or not, include those on its pure end members."]}}